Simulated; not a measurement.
{"formula": "Cu4ZrSe4", "space_group": "I-42m", "property": "elastic stiffness", "method": {"name": "r²SCAN, from the stresses under strains of about 1% with the atoms relaxed, at 0 K", "program": "dft", "known_error": "In our tests of r²SCAN on semiconductors and insulators without moments, the bulk modulus was typically 6% from the measured one (167 crystals), and the shear modulus 4%, mostly too high (57)."}, "notes": ["The constants are the independent ones, in Voigt's notation, with x along a and y in the plane of a and b.", "The first three moduli are a polycrystal's, as Hill's means of Reuss's and Voigt's bounds, and they give the sound speeds and the Debye temperature. The hydrostatic bulk modulus is a single crystal's, in the limit of zero pressure. The minimum conductivity is Cahill's estimate of what vibrations alone would carry in the same solid fully disordered, at high temperature, and isn't the crystal's.", "An elastically stable crystal can still have unstable vibrations.", "The remaining notes are on the crystal's structure and ground state.", "r²SCAN puts Cu's and Ag's filled d levels too high, so such a compound's gap is typically 0.6 to 1.1 eV too narrow, and can close."], "values": {"bulk_modulus_GPa": 66.6, "shear_modulus_GPa": 31.2, "young_modulus_GPa": 81.0, "poisson_ratio": 0.3, "elastically_stable": true, "elastic_constants_GPa": {"C11": 104, "C12": 43.0, "C13": 51.4, "C33": 101, "C44": 32.0, "C66": 40.2}, "density_g_per_cm3": 5.86, "hydrostatic_bulk_modulus_GPa": 66.6, "bulk_modulus_bounds_GPa": [66.6, 66.6], "shear_modulus_bounds_GPa": [30.8, 31.7], "universal_anisotropy_index": 0.15, "bulk_over_shear_modulus": 2.13, "young_moduli_along_x_y_z_GPa": [74.0, 74.0, 64.8], "linear_compressibilities_along_x_y_z_per_TPa": [5.19, 5.19, 4.62], "longitudinal_sound_speed_km_per_s": 4.3, "transverse_sound_speed_km_per_s": 2.31, "mean_sound_speed_km_per_s": 2.58, "debye_temperature_K": 279, "minimum_lattice_thermal_conductivity_W_per_m_K": 0.66}, "structure": {"cell": {"a": 5.722, "c": 11.45}, "sites": [["Cu", "4c", 0, 0.5, 0], ["Cu", "4e", 0, 0, 0.2463], ["Zr", "2a", 0, 0, 0], ["Se", "8i", 0.2439, 0.2439, 0.3722]], "relaxed_in": "r²SCAN", "starting_structure": "a calculated one from the Alexandria database"}, "ground_state": {"method": "r²SCAN", "program": "dft", "energy_above_hull_meV_per_atom": 53, "magnetic_order": "none"}, "run_times": {"this_property": ["r²SCAN relaxation in a fixed cell for the elastic constants, 2 runs (9 atoms, 5×5×5 k-mesh, 4 steps): 18 to 20 s each on 16 vCPUs (AMD EPYC).", "r²SCAN relaxation in a fixed cell for the elastic constants, 3 runs (9 atoms, 5×5×5 k-mesh): from 22 s (3 steps) to 40 s (4 steps) on 4 vCPUs (AMD EPYC), summing to 1.7 min.", "Together these used 17 vCPU-minutes."]}}